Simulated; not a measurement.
{"material": "amorphous Si₇₄N₁₇O₉ at 2.383 g/cm³", "nominal_atomic_percent": {"N": 17.0, "O": 9.0, "Si": 74.0}, "how_its_cells_were_made": "Learned potentials (NEPs) cooled 6 melts of about 100 atoms (starting temperature 2900 to 3400 K) at 5.1 to 22 K/ps, at the stated density. Of several coolings of each, the amorphous one of lowest energy was annealed by the learned potential PET-MAD. The amorphous ones were 6 from NEP89. VASP, in r²SCAN+rVV10 without spin, then relaxed each glass's atoms at 0 K. Springs hindered gas molecules from forming while it was hot. The density is an input. So fast a quench leaves far more dangling bonds than a real film has, and the composition may really crystallise or unmix.", "cell": "Number 6 of 6. One cell's values scatter about the glass's.", "atoms_in_the_cell": {"N": 18, "O": 9, "Si": 76}, "structure": {"method": "A learned potential's quench, last relaxed in r²SCAN+rVV10 by our DFT code.", "cubic_cell_side_angstrom": 12.081, "positions_angstrom": {"N": [[5.63, 1.84, 4.16], [9.8, 3.49, 6.47], [5.03, 9.47, 6.96], [5.94, 0.22, 1.95], [5.45, 11.08, 4.36], [4.14, 4.25, 4.67], [7.54, 3.68, 8.17], [1.8, 3.23, 3.45], [5.71, 6.49, 3.94], [6.77, 4.43, 5.54], [6.78, 1.79, 10.22], [3.34, 0.78, 2.82], [0.78, 0.76, 4.11], [11.06, 3.52, 4.35], [3.08, 1.72, 5.42], [6.68, 11.75, 7.0], [5.16, 2.7, 6.86], [4.82, 6.31, 6.6]], "O": [[2.0, 7.45, 11.92], [9.68, 9.22, 11.54], [0.14, 5.26, 2.79], [9.07, 6.88, 10.6], [11.85, 3.69, 9.62], [1.47, 5.27, 10.7], [9.64, 7.14, 1.13], [11.81, 2.9, 1.73], [11.52, 7.34, 11.3]], "Si": [[8.55, 7.32, 7.47], [1.5, 9.6, 5.03], [3.0, 10.7, 9.47], [5.36, 5.39, 5.23], [0.22, 0.94, 5.8], [6.41, 5.23, 10.75], [11.86, 10.82, 6.13], [2.67, 0.97, 1.14], [2.01, 8.06, 6.75], [8.89, 0.69, 4.61], [6.83, 3.12, 6.68], [7.82, 0.94, 6.59], [5.85, 1.55, 11.67], [8.0, 9.02, 5.88], [3.75, 4.78, 1.16], [7.72, 6.84, 9.66], [4.53, 3.35, 8.36], [8.68, 7.61, 2.43], [6.52, 3.33, 9.52], [4.52, 2.64, 5.27], [0.69, 6.25, 6.09], [7.44, 9.39, 1.61], [10.89, 1.22, 11.34], [7.31, 2.11, 3.6], [11.77, 10.04, 1.7], [2.93, 4.58, 3.44], [7.85, 4.3, 4.15], [5.7, 9.85, 3.11], [5.69, 11.38, 0.47], [6.07, 10.5, 5.92], [7.13, 10.98, 8.56], [5.76, 8.17, 10.07], [5.08, 9.9, 8.69], [1.77, 4.53, 7.29], [3.86, 5.49, 7.84], [0.18, 1.4, 1.19], [0.65, 10.37, 11.69], [4.09, 9.67, 1.26], [2.24, 1.6, 3.9], [2.86, 11.04, 11.89], [11.83, 11.97, 2.97], [9.04, 9.56, 8.0], [10.43, 6.8, 5.99], [10.26, 10.88, 4.39], [1.14, 6.21, 3.72], [11.38, 10.16, 8.33], [10.39, 3.1, 9.97], [2.69, 6.01, 11.53], [2.0, 0.68, 8.89], [2.79, 8.87, 3.09], [7.0, 5.99, 2.82], [9.98, 7.62, 11.68], [1.98, 2.04, 6.79], [9.72, 8.49, 4.36], [2.94, 2.51, 9.94], [7.99, 0.54, 9.96], [1.34, 8.92, 8.84], [9.64, 0.89, 8.3], [9.94, 4.65, 5.12], [12.0, 11.84, 9.87], [4.31, 7.99, 6.31], [8.93, 0.28, 0.06], [4.41, 6.28, 9.97], [3.84, 2.67, 0.02], [0.49, 8.39, 3.22], [1.32, 4.13, 9.54], [7.21, 1.37, 1.41], [0.83, 8.17, 11.01], [9.49, 10.24, 0.78], [10.49, 2.24, 5.41], [4.78, 7.97, 4.06], [9.17, 3.17, 8.03], [5.83, 5.86, 0.82], [5.74, 8.24, 0.35], [0.14, 3.67, 3.1], [5.0, 0.43, 3.38]]}}, "density": {"method": "It's an input.", "g_per_cm3": 2.38}, "pressure": {"method": "The static pressure at that density, in r²SCAN+rVV10 by our DFT code.", "known_error": "It was within 1.5 GPa of VASP's in 19 films. It depends on the quench, and isn't a prediction of a deposited film's stress.", "gpa": 0.1}, "thermal_conductivity": {"method": "Calculated by the harmonic theory of Allen and Feldman, in r²SCAN+rVV10 without spin, by our plane-wave PAW DFT code. That relaxed the cell's atoms again at its volume, to 0.003 eV/Å, and found its force constants by perturbation theory, at 500 eV and the k-point (¼, ¼, ¼). They were interpolated to 4×4×4 wavevectors, with the long-ranged forces of the Born charges. A mode's diffusivity sums its couplings to the others by the heat flux, and we gave that sum's delta function a Gaussian's standard deviation of 1.2 meV, which is four spacings of the lower half of the modes. The modes have Bose–Einstein statistics, and the structure is frozen at every temperature. Anharmonicity, the long free paths of sound waves, any electrons' heat and a film's interfaces are left out.", "known_error": "It failed its check, and can read far too low. For 17 films of silicon nitride, silicon and carbon at room temperature, it gave a median 0.7 of the measured value, and 0.4 to 1.0 for eight in ten. It told them apart no better than one constant does. Hydrogenated silicon came out at a third of the measured value, and a bulk diamond-like carbon at under a tenth. Three carbon films read 0.8 to 1.5 at room temperature, and 0.4 to 0.9 at 100 K.", "cautions": ["Some of these results are doubtful; see the notes after them."], "at_300_k_w_per_m_k": 0.754, "along_x_y_and_z_at_300_k_w_per_m_k": [0.781, 0.7, 0.781], "by_temperature_w_per_m_k": {"100 K": 0.408, "150 K": 0.564, "200 K": 0.658, "250 K": 0.717, "300 K": 0.754, "400 K": 0.797, "500 K": 0.819, "600 K": 0.832}, "notes_on_the_results": {"cautions": ["In this cell, halving or doubling the Gaussian changes the value at 100 K by 10%."]}}, "dielectric_response": {"method": "Perturbation theory in r²SCAN+rVV10 by our DFT code, on a shifted 2×2×2 mesh, with the ions' part from the harmonic modes at Γ. One soft mode can dominate that part in a cell.", "known_error": "These weren't checked against measurements, and defect levels in a quenched cell's gap can inflate them. In 16 cells the electronic constant was a median 7% above that of a method in VASP, and the static one 11%.", "electronic_dielectric_constant": 11.7, "static_dielectric_constant": 14.4, "mean_born_charges_e": {"N": -3.21, "O": -2.44, "Si": 1.05}}, "run_times": ["r²SCAN+rVV10 relaxation, perturbation theory with a field and Allen–Feldman sums in our DFT code (103 atoms): 905 s on 16 vCPUs (AMD EPYC)."]}